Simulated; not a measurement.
{"formula": "LiMoCl6", "space_group": "P1", "property": "Bader charges", "method": {"name": "r²SCAN+U+rVV10 (U = 2.7 eV on Mo), with Bader's analysis of the density", "program": "our DFT code", "known_error": "In our tests on over 100 crystals, our DFT code's and VASP's mean charges of an element differed by 0.01 e in the median, and by about 0.3 e at most, in perchlorates, where our DFT code's match a calculation with all the electrons."}, "notes": ["Sites are numbered by element in the order of the structure's list, and are given only where an element's atoms differ by 0.05 e or more.", "A Bader charge is not an oxidation state: in a salt it's usually smaller, and in an alloy it also counts how the atoms share the space.", "Our own script averages the atoms' charges, and gives any maximum of the density on a bond between two like atoms of a non-metal or metalloid to those atoms.", "The remaining notes are on the crystal's structure and ground state.", "r²SCAN+U+rVV10 can choose the wrong magnetic order, or give one to a crystal that really has none.", "With a U, an order of the d orbitals can distort a crystal far more than it really does."], "caution": "The crystal's structure or ground state is in some doubt; see the notes after the results.", "values": {"mean_charges_e": {"Li": 0.91, "Mo": 2.16, "Cl": -0.51}, "charges_of_unlike_sites_e": {"Cl1": -0.63, "Cl2": -0.5, "Cl3": -0.52, "Cl4": -0.62, "Cl5": -0.63, "Cl6": -0.39, "Cl7": -0.53, "Cl8": -0.63, "Cl9": -0.51, "Cl10": -0.38, "Cl11": -0.63, "Cl12": -0.39, "Cl13": -0.51, "Cl14": -0.38, "Cl15": -0.38, "Cl16": -0.52, "Cl17": -0.54, "Cl18": -0.52, "Cl19": -0.52, "Cl20": -0.38, "Cl21": -0.51, "Cl22": -0.62, "Cl23": -0.53, "Cl24": -0.52}, "mean_basin_volumes_Å3": {"Li": 3.4, "Mo": 11.3, "Cl": 28.4}}, "structure": {"cell": {"a": 9.068, "b": 9.072, "c": 9.107, "alpha": 85.11, "beta": 85.07, "gamma": 85.19}, "sites": [["Li", "1a", 0, 0, 0], ["Li", "1a", 0.005, 0.5071, 0.5025], ["Li", "1a", 0.1688, 0.1664, 0.6654], ["Li", "1a", 0.5055, 0.0017, 0.5014], ["Mo", "1a", 0.3433, 0.8187, 0.8407], ["Mo", "1a", 0.3458, 0.3418, 0.3181], ["Mo", "1a", 0.8204, 0.3433, 0.8404], ["Mo", "1a", 0.8365, 0.8358, 0.3328], ["Cl", "1a", 0.0703, 0.4127, 0.755], ["Cl", "1a", 0.0697, 0.9182, 0.2589], ["Cl", "1a", 0.0981, 0.7582, 0.9026], ["Cl", "1a", 0.1014, 0.2621, 0.4099], ["Cl", "1a", 0.2555, 0.0673, 0.9115], ["Cl", "1a", 0.2624, 0.4061, 0.0926], ["Cl", "1a", 0.2624, 0.5697, 0.414], ["Cl", "1a", 0.2622, 0.9108, 0.5977], ["Cl", "1a", 0.4052, 0.097, 0.2584], ["Cl", "1a", 0.4066, 0.5929, 0.7584], ["Cl", "1a", 0.4153, 0.2557, 0.5668], ["Cl", "1a", 0.4208, 0.7585, 0.0688], ["Cl", "1a", 0.5689, 0.9191, 0.7598], ["Cl", "1a", 0.5742, 0.4193, 0.259], ["Cl", "1a", 0.595, 0.2602, 0.9056], ["Cl", "1a", 0.5983, 0.759, 0.4043], ["Cl", "1a", 0.7583, 0.9112, 0.0955], ["Cl", "1a", 0.7608, 0.0713, 0.4117], ["Cl", "1a", 0.7611, 0.4067, 0.5957], ["Cl", "1a", 0.761, 0.5727, 0.9154], ["Cl", "1a", 0.9081, 0.5987, 0.2579], ["Cl", "1a", 0.9114, 0.1004, 0.7578], ["Cl", "1a", 0.9144, 0.7586, 0.5688], ["Cl", "1a", 0.9192, 0.26, 0.066]], "relaxed_in": "r²SCAN+U+rVV10 (U = 2.7 eV on Mo)", "starting_structure": "a guess, made by putting other elements into another crystal's structure, and relaxing or resizing it with learned potentials"}, "ground_state": {"method": "r²SCAN+U+rVV10", "program": "our DFT code", "energy_above_hull_meV_per_atom": 8, "magnetic_order": "ferrimagnetic", "kind_of_order_is_decided_in_this_method": false}, "notes_on_the_results": {"notes": ["The remaining notes are on the crystal's structure and ground state.", "The crystal's structure is within 0.1 Å of space group R3.", "The crystal's relaxation began in space group R3 with 32 atoms in the primitive cell, and didn't keep that symmetry.", "The magnetic order is undecided, since the lowest states are too close to rank with confidence.", "The gap depends on the order: in r²SCAN+U+rVV10 and on the same k-points, another state, with opposed spins and no net moment, has a gap that is 0.07 eV wider.", "The gap in r²SCAN+U+rVV10 may be too narrow, but a U on Mo or W can also open a gap in a crystal that is really a metal."]}, "run_times": {"this_property": ["Our DFT code, r²SCAN+U+rVV10 single point with Bader charges (32 atoms, 54 k-points, spin-polarised): 2.8 min on 16 vCPUs (Intel Xeon)."]}}